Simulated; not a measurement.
{"material": "amorphous Zn₆₂Al₃₈ oxide", "nominal_atomic_percent": {"Al": 17.35, "O": 54.34, "Zn": 28.31}, "how_its_cells_were_made": "The learned potential PET-MAD-S 1.6 cooled 6 melts of about 102 atoms (starting temperature 3000 to 3200 K) at 66 to 71 K/ps, with its pressure corrected to DFT's, to 45% of their starting temperature, and then to 300 K in a few ps. VASP, in r²SCAN+rVV10 without spin, then relaxed each glass's atoms and volume at 0 K. Springs kept the hot anions from pairing. So fast a quench leaves more disorder than a real glass has, and the composition may really crystallise or unmix.", "cell": "Number 4 of 6. One cell's values scatter about the glass's.", "atoms_in_the_cell": {"Al": 18, "O": 56, "Zn": 29}, "structure": {"method": "A learned potential's quench, last relaxed in r²SCAN+rVV10 by our DFT code.", "cubic_cell_side_angstrom": 10.708, "positions_angstrom": {"Al": [[8.92, 7.88, 5.44], [5.45, 9.17, 0.02], [0.87, 3.08, 3.1], [2.33, 4.34, 0.62], [5.69, 2.11, 3.79], [9.07, 6.75, 2.61], [6.25, 1.37, 8.94], [9.81, 0.94, 1.56], [2.75, 8.12, 9.05], [7.04, 10.34, 5.29], [9.22, 1.05, 9.13], [4.32, 0.29, 2.22], [10.7, 6.32, 10.38], [4.84, 4.91, 5.01], [8.39, 8.48, 9.3], [2.0, 0.73, 4.79], [8.72, 2.16, 4.15], [4.42, 10.1, 5.14]], "O": [[1.82, 1.44, 9.31], [9.76, 9.03, 6.43], [2.71, 5.57, 1.78], [7.3, 7.99, 8.02], [6.15, 10.5, 9.67], [1.27, 5.0, 10.05], [9.9, 7.37, 9.09], [9.38, 10.0, 9.4], [3.11, 10.6, 1.05], [1.57, 7.7, 10.39], [9.47, 1.79, 0.05], [9.88, 7.55, 3.97], [0.39, 4.87, 7.11], [7.66, 4.53, 8.12], [10.06, 2.06, 2.96], [5.78, 0.41, 4.25], [3.06, 6.71, 8.08], [0.58, 4.71, 3.82], [8.42, 0.65, 5.03], [5.48, 5.67, 3.51], [8.73, 5.14, 3.13], [2.03, 2.29, 4.05], [5.55, 6.06, 6.13], [9.47, 4.97, 10.06], [8.32, 0.17, 1.97], [3.67, 3.66, 10.51], [5.73, 10.1, 6.44], [4.32, 8.78, 9.36], [7.26, 2.72, 3.36], [0.82, 10.24, 4.14], [1.32, 3.05, 1.34], [2.07, 7.87, 2.84], [4.36, 8.3, 4.86], [10.08, 2.42, 8.34], [9.19, 3.17, 5.5], [4.87, 2.01, 2.23], [4.94, 2.01, 8.08], [7.46, 8.68, 4.88], [7.79, 1.3, 8.11], [6.62, 2.39, 10.39], [1.58, 9.3, 8.41], [5.74, 10.18, 1.54], [3.38, 10.58, 3.68], [3.22, 5.57, 4.93], [8.75, 6.3, 6.18], [7.22, 8.34, 10.69], [5.04, 3.17, 5.03], [6.52, 4.84, 0.84], [10.3, 6.74, 1.35], [0.43, 10.56, 1.1], [1.45, 7.36, 6.0], [2.63, 3.42, 7.29], [7.47, 7.42, 2.49], [4.76, 7.81, 1.08], [3.26, 0.41, 6.1], [0.84, 1.08, 6.25]], "Zn": [[6.93, 0.99, 0.94], [1.01, 6.16, 2.61], [0.48, 9.49, 10.14], [1.8, 9.81, 2.38], [7.52, 9.2, 1.96], [6.13, 7.33, 4.52], [5.77, 9.2, 8.08], [0.35, 8.07, 7.45], [3.68, 6.8, 3.39], [2.11, 5.07, 8.19], [2.94, 7.4, 0.99], [5.24, 3.34, 0.77], [9.43, 4.97, 4.9], [3.36, 2.57, 8.99], [3.55, 7.13, 6.26], [6.99, 6.2, 7.33], [1.96, 0.36, 7.72], [0.94, 8.35, 4.48], [9.47, 5.47, 7.99], [7.64, 4.21, 10.07], [1.39, 5.4, 5.51], [4.01, 2.29, 6.42], [10.56, 3.34, 10.06], [10.13, 10.69, 5.6], [8.39, 2.94, 7.22], [0.7, 2.88, 6.97], [6.99, 4.6, 2.74], [1.91, 1.24, 0.47], [6.33, 6.73, 0.99]]}}, "density": {"method": "The volume that VASP's r²SCAN+rVV10 gave after the learned potential's quench.", "known_error": "It was 4% from the measured density (root mean square) in 45 oxide glasses and dense films.", "g_per_cm3": 4.43}, "thermal_conductivity": {"method": "Calculated by the harmonic theory of Allen and Feldman, in r²SCAN+rVV10 without spin, by our plane-wave PAW DFT code. That relaxed the cell's atoms again at its volume, to 0.003 eV/Å, and found its force constants by perturbation theory, at 500 eV and Γ. They were interpolated to 4×4×4 wavevectors, with the long-ranged forces of the Born charges. A mode's diffusivity sums its couplings to the others by the heat flux, and we gave that sum's delta function a Gaussian's standard deviation of 1.1 meV, which is four spacings of the lower half of the modes. The modes have Bose–Einstein statistics, and the structure is frozen at every temperature. Anharmonicity, the long free paths of sound waves, any electrons' heat and a film's interfaces are left out.", "known_error": "It usually reads low, and it failed its check on films. For about 55 bulk oxide glasses at room temperature, it gave a median 0.8 of the measured value, and 0.65 to 1.1 for eight in ten. About a quarter of those were measured as diffusivities, which we multiplied by our own heat capacities. For 19 oxide and nitride films the median was 0.8 too, but that range was 0.5 to 1.6, and it predicted the changes between one laboratory's films no better than assuming none. In–Zn and In–Ga–Zn oxides read 0.45 to 0.75, and no oxide of Hf or Zr could be checked. Other temperatures are nearly unchecked, and the cold values can be much lower still, as Si₃N₄'s was at 100 K.", "at_300_k_w_per_m_k": 0.817, "along_x_y_and_z_at_300_k_w_per_m_k": [0.85, 0.826, 0.776], "by_temperature_w_per_m_k": {"100 K": 0.435, "150 K": 0.584, "200 K": 0.689, "250 K": 0.764, "300 K": 0.817, "400 K": 0.885, "500 K": 0.924, "600 K": 0.947}}, "dielectric_response": {"method": "Perturbation theory in r²SCAN+rVV10 by our DFT code, on a shifted 2×2×2 mesh, with the ions' part from the harmonic modes at Γ. One soft mode can dominate that part in a cell.", "known_error": "These weren't themselves checked against measurements. In 356 oxide cells both constants were a median 2% above those of a method in VASP, whose static constant erred by about 25% against measured oxides. That one was 1.6 to 1.8 times too high for five of nine films with much La or Zr, and only 0.4 to 0.6 of the four highest measured constants, those of Nb₂O₅, SrTa₂O₆, LaLuO₃ and a bismuth borate.", "electronic_dielectric_constant": 3.37, "static_dielectric_constant": 10.9, "mean_born_charges_e": {"Al": 2.69, "O": -1.92, "Zn": 2.04}}, "run_times": ["r²SCAN+rVV10 relaxation, perturbation theory with a field and Allen–Feldman sums in our DFT code (103 atoms): 471 s on 16 vCPUs (AMD EPYC)."]}